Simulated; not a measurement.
{"formula": "(C6H8N2)(C6Br2F4)", "space_group": "P-1", "property": "effective masses", "method": {"name": "r²SCAN+rVV10 without spin–orbit coupling or phonons, as the bare bands' conductivity masses, averaged over each edge's carriers at 300 K", "program": "The DFT code and BoltzTraP2 26.3.1"}, "notes": ["A carrier's mass is the harmonic mean over directions.", "The distance to the next band is the least at one k-point, among the states within 0.1 eV of the edge.", "Values are capped at 50 mₑ. A heavier mass is only rough, and the interpolation's noise can make it far too light.", "Coordinates of k are in the reciprocal axes of the conventional cell.", "The remaining notes are on the crystal's structure and ground state.", "In a crystal of molecules, the gap in r²SCAN+rVV10 was typically 35 to 45% narrower than by G₀W₀ in our tests."], "caution": "Some of these results are doubtful; see the notes after them.", "structure": {"cell": {"a": 4.682, "b": 6.52, "c": 10.866, "alpha": 83.39, "beta": 84.09, "gamma": 79.09}, "sites": [["C", "2i", 0.0977, 0.004, 0.3811], ["C", "2i", 0.1678, 0.1447, 0.4558], ["C", "2i", 0.2839, 0.6208, 0.933], ["C", "2i", 0.3502, 0.3047, 0.4061], ["C", "2i", 0.3876, 0.7024, 0.0284], ["C", "2i", 0.395, 0.4181, 0.903], ["H", "2i", 0.1776, 0.0062, 0.2837], ["H", "2i", 0.2177, 0.4624, 0.4019], ["H", "2i", 0.448, 0.2766, 0.3128], ["H", "2i", 0.5232, 0.3027, 0.4667], ["N", "2i", 0.0669, 0.138, 0.5756], ["Br", "2i", 0.2589, 0.3122, 0.7702], ["F", "2i", 0.0732, 0.7408, 0.8697], ["F", "2i", 0.2735, 0.8973, 0.054]], "relaxed_in": "r²SCAN+rVV10", "starting_structure": "a measured one from the Crystallography Open Database"}, "values": {"electron_mass_mₑ": 3.0, "electron_masses_by_direction_mₑ": {"at 15° from a": 1.7, "at 16° from the normal to the ac plane": 2.5, "normal to the ab plane": "over 50"}, "electron_density_of_states_mass_mₑ": 3.4, "effective_density_of_conduction_states_at_300_K_per_cm3": 1.6e+20, "conduction_bottom_at": "zone-boundary point k = (0, 0.5, 0)", "distance_to_the_next_conduction_band_eV": 0.8, "hole_mass_mₑ": 5.1, "hole_masses_by_direction_mₑ": {"at 7° from [111]": 2.9, "at 16° from [11−1]": 6.1, "at 20° from [1−10]": 11}, "hole_density_of_states_mass_mₑ": 4.9, "effective_density_of_valence_states_at_300_K_per_cm3": 2.7e+20, "valence_top_at": "zone-boundary point k = (0.5, 0.5, 0)", "distance_to_the_next_valence_band_eV": 0.06}, "ground_state": {"method": "r²SCAN+rVV10", "program": "dft", "energy_above_hull_meV_per_atom": 345, "magnetic_order": "none"}, "notes_on_the_results": {"notes": ["Electrons, whose edge lies at the zone-boundary point k = (0, 0.5, 0): 1.70 mₑ at 15° from a, 2.52 at 16° from the normal to the ac plane and 67 normal to the ab plane, with a harmonic mean of 3.00. Their density-of-states mass, with all bands and valleys, is 3.42 mₑ. At the edge's own wavevector, the next band lies 0.92 eV higher. Among the states within 0.1 eV of the edge, that vertical distance falls to about 0.80 eV.", "HSE06 puts the valence top at zone-boundary point k = (0.5, 0, 0.5), so the holes' masses may differ from these."], "on_the_method": {"known_error": "We have no test on crystals of molecules or on bands as narrow as its electrons' and holes', whose masses depend strongly on the functional, and whose real carriers often hop as small polarons."}}, "run_times": {"this_property": ["r²SCAN+rVV10 single point with band energies, 5 runs (28 atoms, 30 k-points): from 10 s (bands at 125 k-points) to 22 s (bands at 320 k-points) on 16 vCPUs (AMD EPYC), summing to 78 s.", "BoltzTraP2, band interpolation and Boltzmann transport (28 atoms, 5 bands, 465 irreducible k-points): 7 s on 4 vCPUs (AMD EPYC).", "Together these used 21 vCPU-minutes."]}}